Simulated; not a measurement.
{"property": "hyperfine couplings of a paramagnetic defect, as ESR and ENDOR would see them", "host": "α-Al₂O₃", "formula": "Al2O3", "defect": "Cl on a site of O next to Mg on a site of Al", "symbol": "Cl_O–Mg_Al", "charge": 1, "spin_S": "1/2", "method": "Every coupling is calculated by DFT, and not measured, in the plane-wave PAW program VASP 6.6.1 (a patched build), with the tensors as in Szász, Hornos, Marsman and Gali (Phys. Rev. B 88, 075202). Each is under its method's name: the screened hybrid HSE06; DD-PBE0, an unscreened hybrid with a share of 1/ε∞ = 0.322 of exact exchange (with ε∞ from r²SCAN in our DFT code); the meta-GGA r²SCAN; or the GGA PBEsol. With less exact exchange a trapped carrier tends to spread further. The cell has 190 sites, on r²SCAN's lattice from our DFT code, with the Γ point alone, a cutoff of 405 eV and the PAW files Al_GW, Cl_GW, Mg_pv and O. The starting structure and the spin came from an earlier search over sites, shapes and spins, in r²SCAN and HSE06 in our DFT code. HSE06 relaxed it at that spin, aiming at forces under 0.05 eV/Å. Each method was then made self-consistent at that one structure and spin, from HSE06's orbitals. The contact term includes VASP's perturbative term for the core's polarisation at O, which VASP finds with a GGA's potential in every method. It leaves out the frozen core's polarisation at Al, Cl and Mg. The calculation is scalar-relativistic, with no spin–orbit coupling, and so has no g shift and no orbital term. It has no vibrations either. Nuclear spins, moments and abundances are from EasySpin's table, after Stone (IAEA INDC(NDS)-0658 and 0650).", "lab_check": "For nuclei other than transition-metal guests' own, the method passed its check against 73 measured couplings of 45 centres: HSE06's median error in a coupling's size was 7%, with 65 within 30%. DD-PBE0's was 7%, r²SCAN's 10% and PBEsol's 19%. HSE06's median error in 16 measured quadrupole couplings' sizes was 8%, and 58 of 71 centres had the point group of their source's model. Signs weren't checked, and many of the measured values were read from abstracts or from others' tables. Another 8 measured centres have no finished calculation.", "known_error": "In tests in HSE06 on a few centres, the largest coupling of the atom with the most spin changed by up to 7% in a cell twice as large (5 centres, in SiC, AlN, Si₃N₄ and HfO₂), by up to 3% with a higher cutoff and finer grids (9 centres), and by under 1% when relaxed further (10). In the first two of those tests, weaker couplings changed by up to 11% and 6%. All of those were at the Γ point. For five more centres in smaller cells of InGaZnO₄, In₂O₃ and ZnO, three of them at a mean-value point, the higher cutoff and finer grids changed none by over 4%. In narrower gaps the spin reaches further, and the errors are larger: for Se⁺ in Si, in PBEsol, 512 sites on a mesh changed the nearest Si's coupling by about 20%, and a weaker one by over a factor of two. Each PAW file was tested on a few small radicals or free ions, against all-electron X2C in PySCF in the same functional, with the coupling's operator by our own code. Each isotope below has VASP's error in a for the worst test with s-like spin, and for the worst with pure p or d spin, whose a comes from polarisation alone, where there was such a test. Those errors are percentages of the all-electron HSE06 value, and a positive one lies on the side away from zero. With p or d spin, much of r²SCAN's and PBEsol's difference from HSE06 in a is this error in the core's treatment, so b and the atoms' spins compare the functionals more fairly. The field gradients weren't tested in that way. Quadrupole couplings of B, Zn, Ga, Ge and In may be somewhat off. Searching 61 defects again, with three times the random moves, found a lower state at 7 of their 183 stable charges (4%).", "definitions": "Couplings are for H = S·A·I, with the state's whole spin S, and include the sign of the isotope's magnetic moment. The isotropic part a is the contact term. The axial part b is half of the dipolar principal value of largest size, so an axial tensor has a + 2b along its axis and a − b across it. At g = 2, 28.0 MHz splits a line by 1 mT. Vzz is the electric field gradient's principal value of largest size, and η is |Vxx − Vyy|/|Vzz|. In the methods other than HSE06, b and Vzz are from the principal values whose axes lie nearest to HSE06's. An atom's spin is the net spin, in electrons, of all the space that is nearer to it than to any other atom, so a vacancy's is shared among its neighbours. The parts by angular momentum are those within its PAW sphere, which misses much of a diffuse orbital and can take in some of a neighbour's. Places are in Å from the defect's middle. They and the axes are in the Cartesian frame of the primitive cell below. A small v is a vacancy.", "notes": ["In the search this charge was never the lowest, at any Fermi level in the gap, so it would be seen only out of equilibrium, as after light or irradiation.", "The quadrupole coupling of Al may be somewhat too small, through its PAW file."], "structure_in_HSE06": {"in_words": "One Mg lies 0.42 Å from a 6-fold site of Al, with 4 O at 1.86 to 2.22 Å and 1 Cl at 2.32 Å. One Cl lies on a 4-fold site of O, with 3 Al at 2.13 to 2.26 Å, 1 Mg at 2.32 Å and 5 O at 2.63 to 2.75 Å. Those two atoms are 2.32 Å apart.", "atoms_as_element_x_y_z_spin": ["Mg 0.33 0.72 0.84 0.00", "Cl -0.33 -0.72 -0.84 0.01", "O 1.25 2.27 1.31 0.01", "O -1.47 0.48 1.38 0.00", "O 1.41 -0.82 1.31 0.01", "Al 0.53 -2.38 -1.87 0.00", "Al -2.26 -0.76 0.15 0.00", "O -0.24 1.90 -0.94 0.03", "Al 0.48 0.75 -2.36 -0.01", "O 2.06 0.60 -1.12 0.67", "O 3.50 0.72 -2.99 0.25"]}, "spin_on_all_atoms_by_element": {"HSE06": {"Al": -0.02, "Cl": 0.01, "Mg": 0.0, "O": 1.01}, "DD-PBE0": {"Al": -0.02, "Cl": 0.01, "Mg": 0.0, "O": 1.02}, "r²SCAN": {"Al": -0.02, "Cl": 0.01, "Mg": 0.0, "O": 1.01}, "PBEsol": {"Al": -0.01, "Cl": 0.01, "Mg": 0.0, "O": 1.0}}, "isotopes": {"³⁵Cl": {"I": "3/2", "γ/2π_MHz/T": 4.177, "Q_barn": -0.0817, "natural_abundance_percent": 75.78, "tests_on_radicals": {"with s-like spin": {"all_electron_a_in_HSE06_MHz": 75.1, "VASP's_error_percent": {"HSE06": 2, "r²SCAN": -10, "PBEsol": 9}}, "with pure p spin": {"all_electron_a_in_HSE06_MHz": -17.0, "VASP's_error_percent": {"HSE06": -28, "r²SCAN": 82, "PBEsol": -97}}, "VASP's_error_in_b_in_HSE06_percent": 0}}, "²⁵Mg": {"I": "5/2", "γ/2π_MHz/T": -2.608, "Q_barn": 0.199, "natural_abundance_percent": 10.0, "tests_on_radicals": {"with s-like spin": {"all_electron_a_in_HSE06_MHz": -177, "VASP's_error_percent": {"HSE06": 0, "r²SCAN": -6, "PBEsol": 0}}, "VASP's_error_in_b_in_HSE06_percent": 1}}, "¹⁷O": {"I": "5/2", "γ/2π_MHz/T": -5.774, "Q_barn": -0.0256, "natural_abundance_percent": 0.038, "tests_on_radicals": {"with s-like spin": {"all_electron_a_in_HSE06_MHz": -275, "VASP's_error_percent": {"HSE06": 3, "r²SCAN": 15, "PBEsol": 6}}, "with pure p spin": {"all_electron_a_in_HSE06_MHz": -58.8, "VASP's_error_percent": {"HSE06": 5, "r²SCAN": 69, "PBEsol": 19}}, "VASP's_error_in_b_in_HSE06_percent": 2}}, "²⁷Al": {"I": "5/2", "γ/2π_MHz/T": 11.103, "Q_barn": 0.1466, "natural_abundance_percent": 100.0, "tests_on_radicals": {"with s-like spin": {"all_electron_a_in_HSE06_MHz": 640, "VASP's_error_percent": {"HSE06": -1, "r²SCAN": -5, "PBEsol": 0}}, "with pure p spin": {"all_electron_a_in_HSE06_MHz": -118, "VASP's_error_percent": {"HSE06": 4, "r²SCAN": 11, "PBEsol": -4}}, "VASP's_error_in_b_in_HSE06_percent": 0}}}, "about_the_shells": "No symmetry was imposed on the runs. The approximate point group has those of the crystal's operations that keep the nearby atoms within 0.07 Å (0.2 Å in a flexible network, if its bonds match), and the main spins and their couplings within 15%, in HSE06 or on a mesh if one was run. Spins and tensors are averaged over it, since the supercell and its k-point often have less symmetry than the defect. Where they split like nuclei by more than that, the group found is too low. A shell is the nuclei of one element that lie about as far from the defect's middle and whose principal values match within about 5% of the largest, by symmetry or by chance. Its values are their mean, and its place, neighbours and axis are those of one of them. Only the defect's own atoms, those with the most spin and the most strongly coupled are given, and none that lies nearly as close to the defect's image in the next cell. The values are for one frozen structure, whose spin can be gathered on fewer atoms than ESR finds. A real centre that hops or tunnels between like distortions shows their average, and one on another of the host's sites may differ.", "approximate_point_group": "C1", "shells": [{"nucleus": "³⁵Cl", "count": 1, "role": "the defect's own", "place_Å": "-0.33 -0.72 -0.84", "from_the_nearest_atom_with_the_most_spin_Å": 2.75, "neighbours": "3 Al at 2.13 to 2.26 Å and 1 Mg at 2.32 Å", "spin_on_each_atom": {"HSE06": 0.006, "DD-PBE0": 0.005, "r²SCAN": 0.006, "PBEsol": 0.008}, "spin_in_its_sphere_in_HSE06": {"p": 0.006}, "isotropic_a_MHz": {"HSE06": -0.12, "DD-PBE0": 0.07, "r²SCAN": -0.36, "PBEsol": -0.46}, "axial_b_MHz": {"HSE06": 1.74, "DD-PBE0": 1.65, "r²SCAN": 1.81, "PBEsol": 2.21}, "principal_values_in_HSE06_MHz": [3.37, -1.87, -1.85], "axis_of_b_in_HSE06": "0.89 0.45 0.08", "quadrupole_coupling_eQVzz/h_MHz": {"HSE06": 14.7, "DD-PBE0": 14.6, "r²SCAN": 14.3, "PBEsol": 14.6}, "η_in_HSE06": 0.87}, {"nucleus": "²⁵Mg", "count": 1, "role": "the defect's own", "place_Å": "0.33 0.72 0.84", "from_the_nearest_atom_with_the_most_spin_Å": 2.62, "neighbours": "4 O at 1.86 to 2.22 Å and 1 Cl at 2.32 Å", "spin_on_each_atom": {"HSE06": 0.001, "DD-PBE0": 0.002, "r²SCAN": 0.001, "PBEsol": 0.002}, "isotropic_a_MHz": {"HSE06": 1.13, "DD-PBE0": 1.19, "r²SCAN": 0.95, "PBEsol": 0.6}, "axial_b_MHz": {"HSE06": -0.2, "DD-PBE0": -0.21, "r²SCAN": -0.16, "PBEsol": -0.15}, "principal_values_in_HSE06_MHz": [1.34, 1.33, 0.74], "axis_of_b_in_HSE06": "-0.65 0.04 0.76", "quadrupole_coupling_eQVzz/h_MHz": {"HSE06": 17.3, "DD-PBE0": 17.3, "r²SCAN": 17.4, "PBEsol": 16.1}, "η_in_HSE06": 0.61}, {"nucleus": "¹⁷O", "count": 1, "role": "the one with the most spin in HSE06", "place_Å": "2.06 0.60 -1.12", "neighbours": "3 Al at 1.86 to 2.02 Å", "spin_on_each_atom": {"HSE06": 0.669, "DD-PBE0": 0.716, "r²SCAN": 0.586, "PBEsol": 0.491}, "spin_in_its_sphere_in_HSE06": {"s": 0.011, "p": 0.556}, "isotropic_a_MHz": {"HSE06": -51.3, "DD-PBE0": -58.0, "r²SCAN": -80.8, "PBEsol": -26.6}, "core's_part_of_a_in_HSE06_MHz": 89.2, "axial_b_MHz": {"HSE06": -106, "DD-PBE0": -113, "r²SCAN": -93.3, "PBEsol": -76.3}, "principal_values_in_HSE06_MHz": [-263, 54.5, 54.1], "axis_of_b_in_HSE06": "-0.58 0.32 0.75", "quadrupole_coupling_eQVzz/h_MHz": {"HSE06": -10.8, "DD-PBE0": -11.8, "r²SCAN": -9.06, "PBEsol": -6.88}, "η_in_HSE06": 0.27}, {"nucleus": "¹⁷O", "count": 1, "place_Å": "3.50 0.72 -2.99", "from_the_nearest_atom_with_the_most_spin_Å": 2.37, "neighbours": "4 Al at 1.89 to 2.08 Å", "spin_on_each_atom": {"HSE06": 0.248, "DD-PBE0": 0.224, "r²SCAN": 0.256, "PBEsol": 0.251}, "spin_in_its_sphere_in_HSE06": {"s": 0.006, "p": 0.217}, "isotropic_a_MHz": {"HSE06": -34.8, "DD-PBE0": -37.9, "r²SCAN": -43.4, "PBEsol": -20.0}, "core's_part_of_a_in_HSE06_MHz": 35.5, "axial_b_MHz": {"HSE06": -42.3, "DD-PBE0": -38.8, "r²SCAN": -43.1, "PBEsol": -40.4}, "principal_values_in_HSE06_MHz": [-119, 7.52, 7.38], "axis_of_b_in_HSE06": "-0.61 -0.16 0.78", "quadrupole_coupling_eQVzz/h_MHz": {"HSE06": -2.47, "DD-PBE0": -2.05, "r²SCAN": -2.55, "PBEsol": -2.31}, "η_in_HSE06": 0.55}, {"nucleus": "²⁷Al", "count": 1, "place_Å": "2.89 2.13 -1.76", "from_the_nearest_atom_with_the_most_spin_Å": 1.86, "neighbours": "6 O at 1.82 to 2.03 Å", "spin_on_each_atom": {"HSE06": -0.009, "DD-PBE0": -0.01, "r²SCAN": -0.008, "PBEsol": -0.005}, "spin_in_its_sphere_in_HSE06": {"s": -0.003, "p": -0.005, "d": -0.002}, "isotropic_a_MHz": {"HSE06": -27.5, "DD-PBE0": -29.2, "r²SCAN": -23.1, "PBEsol": -18.7}, "axial_b_MHz": {"HSE06": 0.94, "DD-PBE0": 1.05, "r²SCAN": 0.64, "PBEsol": 0.51}, "principal_values_in_HSE06_MHz": [-28.7, -28.2, -25.6], "axis_of_b_in_HSE06": "0.53 0.67 -0.53", "quadrupole_coupling_eQVzz/h_MHz": {"HSE06": -3.2, "DD-PBE0": -3.21, "r²SCAN": -3.19, "PBEsol": -3.48}, "η_in_HSE06": 0.89}, {"nucleus": "¹⁷O", "count": 1, "place_Å": "-0.24 1.90 -0.94", "from_the_nearest_atom_with_the_most_spin_Å": 2.65, "neighbours": "3 Al at 1.85 to 1.96 Å and 1 Mg at 2.22 Å", "spin_on_each_atom": {"HSE06": 0.028, "DD-PBE0": 0.025, "r²SCAN": 0.036, "PBEsol": 0.041}, "spin_in_its_sphere_in_HSE06": {"s": 0.001, "p": 0.025}, "isotropic_a_MHz": {"HSE06": -4.37, "DD-PBE0": -4.86, "r²SCAN": -5.96, "PBEsol": -2.58}, "core's_part_of_a_in_HSE06_MHz": 4.06, "axial_b_MHz": {"HSE06": -5.2, "DD-PBE0": -4.78, "r²SCAN": -6.5, "PBEsol": -6.77}, "principal_values_in_HSE06_MHz": [-14.8, 0.85, 0.8], "axis_of_b_in_HSE06": "0.87 -0.49 -0.02", "quadrupole_coupling_eQVzz/h_MHz": {"HSE06": 2.94, "DD-PBE0": 2.94, "r²SCAN": 2.9, "PBEsol": 2.84}, "η_in_HSE06": 0.21}, {"nucleus": "²⁷Al", "count": 1, "place_Å": "2.83 -0.81 0.01", "from_the_nearest_atom_with_the_most_spin_Å": 1.96, "neighbours": "6 O at 1.86 to 1.96 Å", "spin_on_each_atom": {"HSE06": -0.005, "DD-PBE0": -0.005, "r²SCAN": -0.005, "PBEsol": -0.003}, "spin_in_its_sphere_in_HSE06": {"s": -0.002, "p": -0.003, "d": -0.001}, "isotropic_a_MHz": {"HSE06": -13.8, "DD-PBE0": -14.4, "r²SCAN": -13.4, "PBEsol": -11.2}, "axial_b_MHz": {"HSE06": 0.88, "DD-PBE0": 0.92, "r²SCAN": 0.69, "PBEsol": 0.62}, "principal_values_in_HSE06_MHz": [-14.7, -14.6, -12.0], "axis_of_b_in_HSE06": "-0.32 0.71 -0.62", "quadrupole_coupling_eQVzz/h_MHz": {"HSE06": 3.96, "DD-PBE0": 4.2, "r²SCAN": 3.38, "PBEsol": 2.97}, "η_in_HSE06": 0.84}, {"nucleus": "²⁷Al", "count": 1, "place_Å": "0.48 0.75 -2.36", "from_the_nearest_atom_with_the_most_spin_Å": 2.02, "neighbours": "5 O at 1.77 to 2.02 Å and 1 Cl at 2.26 Å", "spin_on_each_atom": {"HSE06": -0.005, "DD-PBE0": -0.006, "r²SCAN": -0.005, "PBEsol": -0.003}, "spin_in_its_sphere_in_HSE06": {"s": -0.001, "p": -0.002, "d": -0.001}, "isotropic_a_MHz": {"HSE06": -9.88, "DD-PBE0": -10.2, "r²SCAN": -9.39, "PBEsol": -8.53}, "axial_b_MHz": {"HSE06": 0.8, "DD-PBE0": 0.85, "r²SCAN": 0.62, "PBEsol": 0.49}, "principal_values_in_HSE06_MHz": [-10.9, -10.5, -8.29], "axis_of_b_in_HSE06": "0.88 -0.03 0.47", "quadrupole_coupling_eQVzz/h_MHz": {"HSE06": -5.7, "DD-PBE0": -5.81, "r²SCAN": -5.38, "PBEsol": -5.35}, "η_in_HSE06": 0.9}], "agreement_between_methods": {"about": "Each is against HSE06. The overlap is 1 − Σ|s − s′|/Σ(|s| + |s′|) over all atoms, and is 1 where their spins are the same. The counts and the mean are over the shells above that have a principal value of 5 MHz or more in HSE06, and the mean is of the changes' sizes, in the principal value whose axis lies nearest to that of HSE06's largest.", "DD-PBE0": {"overlap_of_the_atoms'_spins": 0.96, "shells_with_the_same_sign_of_a": "6 of 6", "same_strongest_shell": true, "mean_change_in_the_largest_principal_value_percent": 5}, "r²SCAN": {"overlap_of_the_atoms'_spins": 0.92, "shells_with_the_same_sign_of_a": "6 of 6", "same_strongest_shell": true, "mean_change_in_the_largest_principal_value_percent": 11}, "PBEsol": {"overlap_of_the_atoms'_spins": 0.83, "shells_with_the_same_sign_of_a": "6 of 6", "same_strongest_shell": true, "mean_change_in_the_largest_principal_value_percent": 21}}, "host_crystal": {"space_group": "R-3c", "primitive_cell_Å": ["-4.7596 0.0000 0.0000", "2.3798 -4.1219 0.0000", "-2.3798 1.3740 4.3321"], "supercell_matrix": [[-2, -3, -1], [0, 2, -1], [3, 0, -1]], "nearest_image_Å": 12.7}, "run_times": ["a rough start in PBEsol or PBEsol+U, an HSE06 relaxation, and the couplings in HSE06 and then in the three other methods, in VASP (190 atoms): 3,607 s on 16 vCPUs (AMD EPYC)."]}